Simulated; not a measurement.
{"material": "amorphous Ho₀.₉Ga₀.₁O₁.₅ on GaN", "family": "amorphous insulators on GaN and silicon carbide", "design": {"channel": "GaN", "host": "Ho", "guest": "Ga", "share": 0.1, "nitrogen": 0}, "what": "one periodic stack of amorphous Ho₀.₉Ga₀.₁O₁.₅ and GaN(0001), with two interfaces", "formula": "Ga124Ho38H18N120O72", "method": "Quenched from the melt with the learned potential PET-MAD, and partly relaxed in r²SCAN (our DFT code) with the channel's inner planes held. The barriers use this stack's line-up, HSE06 edges for the channel, and dielectric-dependent PBE0 edges for the vibrating glass. The channel is two mirrored halves, whose backs are capped with hydrogen and face each other across a gap.", "check_against_measurements": {"summary": "Barriers for holes were compared with 18 photoemission values from three groups, mostly of simple oxides on GaN. A change of insulator within one group's values was 0.63 eV off, against 1.03 eV for predicting no change, but among the metal oxides alone it was hardly better than predicting no change. Barriers for electrons failed the same check (1.6 eV off, no better than no change), and oxynitrides, the interface's own dipole and the other properties are unchecked.", "properties": {"barrier for holes": {"bar": "missed, with an error in a change of 0.63 eV, where 0.5 was allowed and predicting no change gives 1.03", "least_change_taken_as_resolved": "0.65 eV"}}, "failed": {"barrier for electrons": "an error in a change of 1.63 eV, against a bar of 0.50 and 1.60 for predicting no change"}}, "known_limit": "Against 12 measured cases on GaN and SiC, ten of this method's conduction edges were within about 0.8 eV, as often high as low. MgO's was about 3 eV too low, and that of an oxide of Al and Ti 1.5 eV too high. So a change in the barrier for electrons between insulators was no better than predicting none. Where our DFT code holds a lanthanide's 4f shell in the core, it uses pslibrary's PAW files with an added f projector. That projector was set by agreement with VASP, so a repeat in VASP isn't wholly independent.", "caveats": ["The learned potential treated Ho as Y. DFT has Ho with its 4f shell in the core, so the edges leave out any 4f levels.", "By our own rule, a cell is partly crystallised if its cations' strongest Bragg peak is over half a perfect crystal's. Glassy ones have 0.15 to 0.4 of it, and some lie between.", "The hybrid's gaps of these glasses can miss those of real films by about 2 eV either way. Silica's is 9.9 eV against a measured 8.9 (Afanas'ev and Stesmans, 2000), and MgO's barriers on GaN are 2.3 eV for holes and 0.1 for electrons, against a measured 1.2 and 2.8 (Supardan and colleagues, 2019)."], "quench_ps": 13.8, "partly_crystallised": false, "strongest_bragg_peak_of_the_cations": 0.309, "barriers_ev": {"electrons": 1.892, "holes": 0.468}, "r2scan_gap_at_one_k_point_ev": 1.856, "largest_force_left_ev_angstrom": 0.307, "structure_from_learned_potential": {"lattice_angstrom": [[9.567, 5.524, 0.0], [-9.567, 5.524, 0.0], [0.0, 0.0, 46.785]], "sites_fractional": [["Ga", 0.0051, 0.5053, 0.6006], ["Ga", 0.1663, 0.8343, 0.601], ["Ga", 0.9972, 0.0002, 0.6022], ["Ga", 0.1691, 0.3335, 0.5924], ["Ga", 0.3373, 0.6685, 0.6011], ["Ga", 0.3356, 0.1648, 0.5989], ["Ga", 0.4965, 0.4954, 0.5979], ["Ga", 0.6685, 0.8356, 0.6017], ["Ga", 0.4962, 0.9963, 0.6034], ["Ga", 0.6684, 0.3352, 0.6011], ["Ga", 0.8333, 0.6686, 0.5912], ["Ga", 0.8366, 0.1679, 0.6021], ["N", 0.1697, 0.6688, 0.5866], ["N", 0.3331, 0.997, 0.586], ["N", 0.1652, 0.1642, 0.5859], ["N", 0.3329, 0.5018, 0.5846], ["N", 0.5034, 0.8348, 0.5868], ["N", 0.5028, 0.3323, 0.5852], ["N", 0.6645, 0.6666, 0.5857], ["N", 0.8336, 0.002, 0.587], ["N", 0.6682, 0.1667, 0.5883], ["N", 0.8362, 0.5013, 0.586], ["N", 0.0006, 0.8367, 0.5858], ["N", 0.0009, 0.3352, 0.5867], ["Ga", 0.1677, 0.6675, 0.5449], ["Ga", 0.3343, 0.9991, 0.5447], ["Ga", 0.1665, 0.1645, 0.5436], ["Ga", 0.3343, 0.5022, 0.543], ["Ga", 0.5006, 0.8345, 0.5451], ["Ga", 0.5006, 0.3327, 0.544], ["Ga", 0.6647, 0.6675, 0.5433], ["Ga", 0.8331, 0.0003, 0.5451], ["Ga", 0.6659, 0.1654, 0.5457], ["Ga", 0.8332, 0.4978, 0.5435], ["Ga", 0.0029, 0.8362, 0.5435], ["Ga", 0.998, 0.333, 0.5438], ["N", 0.0, 0.5, 0.5305], ["N", 0.1667, 0.8333, 0.5305], ["N", 0.0, 0.0, 0.5305], ["N", 0.1667, 0.3333, 0.5305], ["N", 0.3333, 0.6667, 0.5305], ["N", 0.3333, 0.1667, 0.5305], ["N", 0.5, 0.5, 0.5305], ["N", 0.6667, 0.8333, 0.5305], ["N", 0.5, 0.0, 0.5305], ["N", 0.6667, 0.3333, 0.5305], ["N", 0.8333, 0.6667, 0.5305], ["N", 0.8333, 0.1667, 0.5305], ["Ga", 0.0, 0.5, 0.4887], ["Ga", 0.1667, 0.8333, 0.4887], ["Ga", 0.0, 0.0, 0.4887], ["Ga", 0.1667, 0.3333, 0.4887], ["Ga", 0.3333, 0.6667, 0.4887], ["Ga", 0.3333, 0.1667, 0.4887], ["Ga", 0.5, 0.5, 0.4887], ["Ga", 0.6667, 0.8333, 0.4887], ["Ga", 0.5, 0.0, 0.4887], ["Ga", 0.6667, 0.3333, 0.4887], ["Ga", 0.8333, 0.6667, 0.4887], ["Ga", 0.8333, 0.1667, 0.4887], ["N", 0.1667, 0.6667, 0.475], ["N", 0.3333, 1.0, 0.475], ["N", 0.1667, 0.1667, 0.475], ["N", 0.3333, 0.5, 0.475], ["N", 0.5, 0.8333, 0.475], ["N", 0.5, 0.3333, 0.475], ["N", 0.6667, 0.6667, 0.475], ["N", 0.8333, 1.0, 0.475], ["N", 0.6667, 0.1667, 0.475], ["N", 0.8333, 0.5, 0.475], ["N", 0.0, 0.8333, 0.475], ["N", 1.0, 0.3333, 0.475], ["Ga", 0.1667, 0.6667, 0.4332], ["Ga", 0.3333, 1.0, 0.4332], ["Ga", 0.1667, 0.1667, 0.4332], ["Ga", 0.3333, 0.5, 0.4332], ["Ga", 0.5, 0.8333, 0.4332], ["Ga", 0.5, 0.3333, 0.4332], ["Ga", 0.6667, 0.6667, 0.4332], ["Ga", 0.8333, 1.0, 0.4332], ["Ga", 0.6667, 0.1667, 0.4332], ["Ga", 0.8333, 0.5, 0.4332], ["Ga", 0.0, 0.8333, 0.4332], ["Ga", 1.0, 0.3333, 0.4332], ["N", 0.0, 0.5, 0.4195], ["N", 0.1667, 0.8333, 0.4195], ["N", 0.0, 0.0, 0.4195], ["N", 0.1667, 0.3333, 0.4195], ["N", 0.3333, 0.6667, 0.4195], ["N", 0.3333, 0.1667, 0.4195], ["N", 0.5, 0.5, 0.4195], ["N", 0.6667, 0.8333, 0.4195], ["N", 0.5, 0.0, 0.4195], ["N", 0.6667, 0.3333, 0.4195], ["N", 0.8333, 0.6667, 0.4195], ["N", 0.8333, 0.1667, 0.4195], ["Ga", 0.0, 0.5, 0.3777], ["Ga", 0.1667, 0.8333, 0.3777], ["Ga", 0.0, 0.0, 0.3777], ["Ga", 0.1667, 0.3333, 0.3777], ["Ga", 0.3333, 0.6667, 0.3777], ["Ga", 0.3333, 0.1667, 0.3777], ["Ga", 0.5, 0.5, 0.3777], ["Ga", 0.6667, 0.8333, 0.3777], ["Ga", 0.5, 0.0, 0.3777], ["Ga", 0.6667, 0.3333, 0.3777], ["Ga", 0.8333, 0.6667, 0.3777], ["Ga", 0.8333, 0.1667, 0.3777], ["N", 0.1667, 0.6667, 0.364], ["N", 0.3333, 1.0, 0.364], ["N", 0.1667, 0.1667, 0.364], ["N", 0.3333, 0.5, 0.364], ["N", 0.5, 0.8333, 0.364], ["N", 0.5, 0.3333, 0.364], ["N", 0.6667, 0.6667, 0.364], ["N", 0.8333, 1.0, 0.364], ["N", 0.6667, 0.1667, 0.364], ["N", 0.8333, 0.5, 0.364], ["N", 0.0, 0.8333, 0.364], ["N", 1.0, 0.3333, 0.364], ["H", 0.3333, 1.0, 0.3422], ["H", 0.1667, 0.1667, 0.3422], ["H", 0.3333, 0.5, 0.3422], ["H", 0.5, 0.8333, 0.3422], ["H", 0.6667, 0.6667, 0.3422], ["H", 0.6667, 0.1667, 0.3422], ["H", 0.8333, 0.5, 0.3422], ["H", 0.0, 0.8333, 0.3422], ["H", 1.0, 0.3333, 0.3422], ["Ga", 0.0039, 0.5013, 0.0078], ["Ga", 0.1654, 0.8359, 0.9992], ["Ga", 0.9956, 0.0087, 0.9981], ["Ga", 0.1747, 0.3382, 0.995], ["Ga", 0.3376, 0.6672, 0.9979], ["Ga", 0.3292, 0.1636, 0.9994], ["Ga", 0.5033, 0.5077, 0.0012], ["Ga", 0.6677, 0.836, 0.0006], ["Ga", 0.4957, 0.9971, 0.0017], ["Ga", 0.6585, 0.3273, 0.0004], ["Ga", 0.8374, 0.6581, 0.9977], ["Ga", 0.8355, 0.1782, 0.9983], ["N", 0.1697, 0.6702, 0.0133], ["N", 0.33, 0.0001, 0.0144], ["N", 0.166, 0.1706, 0.0126], ["N", 0.3333, 0.5013, 0.0133], ["N", 0.4991, 0.8305, 0.0145], ["N", 0.4964, 0.3344, 0.0136], ["N", 0.6754, 0.67, 0.0131], ["N", 0.8315, 0.0085, 0.0132], ["N", 0.6655, 0.1665, 0.0139], ["N", 0.8315, 0.493, 0.014], ["N", 0.9958, 0.8348, 0.0116], ["N", 0.0069, 0.3351, 0.0128], ["Ga", 0.1699, 0.6697, 0.056], ["Ga", 0.3329, 0.0006, 0.0557], ["Ga", 0.1667, 0.1676, 0.0545], ["Ga", 0.3325, 0.4997, 0.0549], ["Ga", 0.4999, 0.8324, 0.0556], ["Ga", 0.4988, 0.333, 0.0554], ["Ga", 0.6682, 0.6674, 0.0552], ["Ga", 0.8334, 0.0012, 0.055], ["Ga", 0.667, 0.1664, 0.0555], ["Ga", 0.8313, 0.4995, 0.0564], ["Ga", 0.9992, 0.834, 0.0543], ["Ga", 0.0013, 0.3309, 0.0557], ["N", 0.0, 0.5, 0.0692], ["N", 0.1667, 0.8333, 0.0692], ["N", 0.0, 0.0, 0.0692], ["N", 0.1667, 0.3333, 0.0692], ["N", 0.3333, 0.6667, 0.0692], ["N", 0.3333, 0.1667, 0.0692], ["N", 0.5, 0.5, 0.0692], ["N", 0.6667, 0.8333, 0.0692], ["N", 0.5, 0.0, 0.0692], ["N", 0.6667, 0.3333, 0.0692], ["N", 0.8333, 0.6667, 0.0692], ["N", 0.8333, 0.1667, 0.0692], ["Ga", 0.0, 0.5, 0.111], ["Ga", 0.1667, 0.8333, 0.111], ["Ga", 0.0, 0.0, 0.111], ["Ga", 0.1667, 0.3333, 0.111], ["Ga", 0.3333, 0.6667, 0.111], ["Ga", 0.3333, 0.1667, 0.111], ["Ga", 0.5, 0.5, 0.111], ["Ga", 0.6667, 0.8333, 0.111], ["Ga", 0.5, 0.0, 0.111], ["Ga", 0.6667, 0.3333, 0.111], ["Ga", 0.8333, 0.6667, 0.111], ["Ga", 0.8333, 0.1667, 0.111], ["N", 0.1667, 0.6667, 0.1247], ["N", 0.3333, 1.0, 0.1247], ["N", 0.1667, 0.1667, 0.1247], ["N", 0.3333, 0.5, 0.1247], ["N", 0.5, 0.8333, 0.1247], ["N", 0.5, 0.3333, 0.1247], ["N", 0.6667, 0.6667, 0.1247], ["N", 0.8333, 1.0, 0.1247], ["N", 0.6667, 0.1667, 0.1247], ["N", 0.8333, 0.5, 0.1247], ["N", 0.0, 0.8333, 0.1247], ["N", 1.0, 0.3333, 0.1247], ["Ga", 0.1667, 0.6667, 0.1665], ["Ga", 0.3333, 1.0, 0.1665], ["Ga", 0.1667, 0.1667, 0.1665], ["Ga", 0.3333, 0.5, 0.1665], ["Ga", 0.5, 0.8333, 0.1665], ["Ga", 0.5, 0.3333, 0.1665], ["Ga", 0.6667, 0.6667, 0.1665], ["Ga", 0.8333, 1.0, 0.1665], ["Ga", 0.6667, 0.1667, 0.1665], ["Ga", 0.8333, 0.5, 0.1665], ["Ga", 0.0, 0.8333, 0.1665], ["Ga", 1.0, 0.3333, 0.1665], ["N", 0.0, 0.5, 0.1802], ["N", 0.1667, 0.8333, 0.1802], ["N", 0.0, 0.0, 0.1802], ["N", 0.1667, 0.3333, 0.1802], ["N", 0.3333, 0.6667, 0.1802], ["N", 0.3333, 0.1667, 0.1802], ["N", 0.5, 0.5, 0.1802], ["N", 0.6667, 0.8333, 0.1802], ["N", 0.5, 0.0, 0.1802], ["N", 0.6667, 0.3333, 0.1802], ["N", 0.8333, 0.6667, 0.1802], ["N", 0.8333, 0.1667, 0.1802], ["Ga", 0.0, 0.5, 0.2221], ["Ga", 0.1667, 0.8333, 0.2221], ["Ga", 0.0, 0.0, 0.2221], ["Ga", 0.1667, 0.3333, 0.2221], ["Ga", 0.3333, 0.6667, 0.2221], ["Ga", 0.3333, 0.1667, 0.2221], ["Ga", 0.5, 0.5, 0.2221], ["Ga", 0.6667, 0.8333, 0.2221], ["Ga", 0.5, 0.0, 0.2221], ["Ga", 0.6667, 0.3333, 0.2221], ["Ga", 0.8333, 0.6667, 0.2221], ["Ga", 0.8333, 0.1667, 0.2221], ["N", 0.1667, 0.6667, 0.2357], ["N", 0.3333, 1.0, 0.2357], ["N", 0.1667, 0.1667, 0.2357], ["N", 0.3333, 0.5, 0.2357], ["N", 0.5, 0.8333, 0.2357], ["N", 0.5, 0.3333, 0.2357], ["N", 0.6667, 0.6667, 0.2357], ["N", 0.8333, 1.0, 0.2357], ["N", 0.6667, 0.1667, 0.2357], ["N", 0.8333, 0.5, 0.2357], ["N", 0.0, 0.8333, 0.2357], ["N", 1.0, 0.3333, 0.2357], ["H", 0.3333, 1.0, 0.2575], ["H", 0.1667, 0.1667, 0.2575], ["H", 0.3333, 0.5, 0.2575], ["H", 0.5, 0.8333, 0.2575], ["H", 0.6667, 0.6667, 0.2575], ["H", 0.6667, 0.1667, 0.2575], ["H", 0.8333, 0.5, 0.2575], ["H", 0.0, 0.8333, 0.2575], ["H", 1.0, 0.3333, 0.2575], ["O", 0.8614, 0.1852, 0.6421], ["O", 0.7543, 0.2084, 0.8243], ["O", 0.6847, 0.821, 0.6406], ["O", 0.4728, 0.382, 0.7473], ["O", 0.9961, 0.13, 0.7735], ["Ho", 0.5236, 0.6511, 0.6642], ["O", 0.6183, 0.3865, 0.8184], ["Ho", 0.4386, 0.1795, 0.7302], ["O", 0.5319, 0.0072, 0.9059], ["O", 0.1552, 0.7169, 0.8566], ["O", 0.4705, 0.0023, 0.7383], ["O", 0.4687, 0.4826, 0.6359], ["O", 0.9411, 0.1209, 0.8546], ["Ho", 0.6059, 0.5045, 0.8704], ["O", 0.3326, 0.1635, 0.6372], ["O", 0.3953, 0.1197, 0.7969], ["Ho", 0.4264, 0.9495, 0.7826], ["Ho", 0.8134, 0.8863, 0.76], ["Ho", 0.6751, 0.0185, 0.9408], ["O", 0.9058, 0.6287, 0.7159], ["O", 0.993, 0.9963, 0.6407], ["O", 0.1253, 0.4531, 0.8302], ["O", 0.9935, 0.0428, 0.9596], ["Ho", 0.7206, 0.1529, 0.8722], ["O", 0.3794, 0.8079, 0.8199], ["Ho", 0.681, 0.5517, 0.7324], ["O", 0.3172, 0.6802, 0.8992], ["Ho", 0.7439, 0.7184, 0.9374], ["Ho", 0.4324, 0.163, 0.8963], ["O", 0.6762, 0.6484, 0.7736], ["Ho", 0.4011, 0.8614, 0.8667], ["O", 0.0124, 0.0115, 0.7017], ["O", 0.3984, 0.6748, 0.6992], ["O", 0.0102, 0.4608, 0.7769], ["O", 0.9276, 0.8388, 0.9102], ["O", 0.6278, 0.3135, 0.9609], ["Ho", 0.0619, 0.8398, 0.8712], ["Ho", 0.1726, 0.023, 0.6673], ["O", 0.9982, 0.5018, 0.6398], ["O", 0.7148, 0.7992, 0.7173], ["O", 0.2167, 0.069, 0.7471], ["Ho", 0.2732, 0.7786, 0.6676], ["O", 0.1227, 0.607, 0.6986], ["Ga", 0.222, 0.5147, 0.7032], ["Ho", 0.1237, 0.5114, 0.8749], ["O", 0.8306, 0.7128, 0.8595], ["O", 0.6113, 0.6698, 0.9], ["O", 0.3305, 0.1701, 0.9592], ["O", 0.7485, 0.4017, 0.7521], ["Ho", 0.95, 0.4582, 0.732], ["O", 0.1519, 0.1227, 0.9004], ["O", 0.6801, 0.3546, 0.6403], ["Ho", 0.8319, 0.9549, 0.6755], ["Ho", 0.1625, 0.3924, 0.7857], ["Ho", 0.1433, 0.6522, 0.8097], ["O", 0.7868, 0.8829, 0.8108], ["O", 0.5749, 0.5972, 0.8318], ["Ho", 0.8134, 0.6986, 0.8126], ["O", 0.1148, 0.996, 0.8387], ["O", 0.975, 0.8451, 0.773], ["O", 0.4865, 0.988, 0.6424], ["Ga", 0.4822, 0.3417, 0.9495], ["O", 0.3382, 0.6642, 0.959], ["O", 0.1519, 0.402, 0.7351], ["O", 0.1469, 0.8289, 0.6398], ["O", 0.6764, 0.8414, 0.9612], ["O", 0.6754, 0.323, 0.895], ["O", 0.4097, 0.2796, 0.8586], ["O", 0.1489, 0.3664, 0.6764], ["O", 0.8117, 0.0549, 0.9049], ["Ho", 0.4823, 0.3322, 0.6648], ["O", 0.6499, 0.5461, 0.6826], ["Ho", 0.7851, 0.8844, 0.8742], ["Ho", 0.8003, 0.3892, 0.7974], ["O", 0.6091, 0.8972, 0.7713], ["Ho", 0.8112, 0.3999, 0.9328], ["Ho", 0.3643, 0.529, 0.9256], ["O", 0.4667, 0.3766, 0.9121], ["Ho", 0.5435, 0.7555, 0.811], ["O", 0.2392, 0.9142, 0.6966], ["Ga", 0.4802, 0.2102, 0.8304], ["Ho", 0.1795, 0.2199, 0.8581], ["Ho", 0.6598, 0.1561, 0.6679], ["Ho", 0.5496, 0.8664, 0.725], ["O", 0.1866, 0.3607, 0.9559], ["O", 0.6899, 0.0137, 0.6938], ["O", 0.9278, 0.5927, 0.8149], ["Ho", 0.1211, 0.9822, 0.9353], ["O", 0.3708, 0.5678, 0.7875], ["O", 0.5773, 0.2532, 0.6942], ["O", 0.3081, 0.2195, 0.6952], ["O", 0.2129, 0.7978, 0.7712], ["O", 0.3539, 0.6699, 0.6396], ["Ho", 0.8625, 0.1004, 0.8134], ["Ga", 0.9922, 0.3544, 0.6611], ["Ho", 0.1085, 0.8351, 0.7355], ["O", 0.2532, 0.9322, 0.9012], ["O", 0.8375, 0.2238, 0.9588], ["Ho", 0.1574, 0.0522, 0.7929], ["O", 0.2502, 0.2738, 0.8074], ["O", 0.4877, 0.9814, 0.9633], ["Ho", 0.1477, 0.1993, 0.7242], ["O", 0.6223, 0.9127, 0.8542], ["O", 0.2072, 0.3863, 0.8925], ["O", 0.8354, 0.6066, 0.9589], ["O", 0.866, 0.353, 0.6883], ["O", 0.9502, 0.3718, 0.9038], ["Ho", 0.4753, 0.4425, 0.7924], ["Ho", 0.3287, 0.831, 0.9349], ["Ho", 0.0314, 0.2263, 0.9231], ["O", 0.4943, 0.0916, 0.8559], ["O", 0.1664, 0.8367, 0.9603], ["O", 0.516, 0.5167, 0.9613], ["Ho", 0.8459, 0.5296, 0.6719]]}, "structure_after_r2scan": {"lattice_angstrom": [[9.567, 5.524, 0.0], [-9.567, 5.524, 0.0], [0.0, 0.0, 46.785]], "sites_fractional": [["Ga", 0.0018, 0.5061, 0.6012], ["Ga", 0.1666, 0.834, 0.6023], ["Ga", 0.9954, 0.9988, 0.6028], ["Ga", 0.1684, 0.334, 0.5933], ["Ga", 0.337, 0.6687, 0.602], ["Ga", 0.3321, 0.1635, 0.5997], ["Ga", 0.4953, 0.495, 0.5989], ["Ga", 0.6673, 0.8341, 0.6025], ["Ga", 0.4952, 0.996, 0.6037], ["Ga", 0.6643, 0.3334, 0.6011], ["Ga", 0.8325, 0.6683, 0.592], ["Ga", 0.836, 0.1681, 0.6024], ["N", 0.1686, 0.6684, 0.5872], ["N", 0.3323, 0.9972, 0.5864], ["N", 0.1626, 0.1638, 0.5862], ["N", 0.3325, 0.5021, 0.5851], ["N", 0.5032, 0.8351, 0.5871], ["N", 0.4991, 0.3311, 0.5855], ["N", 0.6635, 0.666, 0.5861], ["N", 0.8322, 0.0012, 0.5874], ["N", 0.6671, 0.166, 0.5885], ["N", 0.8327, 0.4999, 0.5861], ["N", 0.001, 0.8357, 0.5864], ["N", 0.0002, 0.3363, 0.5871], ["Ga", 0.1679, 0.6677, 0.5454], ["Ga", 0.3341, 0.9991, 0.5451], ["Ga", 0.1663, 0.1646, 0.544], ["Ga", 0.3342, 0.5023, 0.5435], ["Ga", 0.5007, 0.8346, 0.5456], ["Ga", 0.5, 0.3326, 0.5444], ["Ga", 0.6645, 0.6674, 0.5438], ["Ga", 0.8328, 0.0001, 0.5455], ["Ga", 0.6657, 0.1652, 0.5459], ["Ga", 0.8329, 0.4979, 0.5438], ["Ga", 0.0031, 0.8361, 0.5441], ["Ga", 0.9981, 0.3333, 0.5443], ["N", 0.0, 0.5, 0.5305], ["N", 0.1667, 0.8333, 0.5305], ["N", 0.0, 0.0, 0.5305], ["N", 0.1667, 0.3333, 0.5305], ["N", 0.3333, 0.6667, 0.5305], ["N", 0.3333, 0.1667, 0.5305], ["N", 0.5, 0.5, 0.5305], ["N", 0.6667, 0.8333, 0.5305], ["N", 0.5, 0.0, 0.5305], ["N", 0.6667, 0.3333, 0.5305], ["N", 0.8333, 0.6667, 0.5305], ["N", 0.8333, 0.1667, 0.5305], ["Ga", 0.0, 0.5, 0.4887], ["Ga", 0.1667, 0.8333, 0.4887], ["Ga", 0.0, 0.0, 0.4887], ["Ga", 0.1667, 0.3333, 0.4887], ["Ga", 0.3333, 0.6667, 0.4887], ["Ga", 0.3333, 0.1667, 0.4887], ["Ga", 0.5, 0.5, 0.4887], ["Ga", 0.6667, 0.8333, 0.4887], ["Ga", 0.5, 0.0, 0.4887], ["Ga", 0.6667, 0.3333, 0.4887], ["Ga", 0.8333, 0.6667, 0.4887], ["Ga", 0.8333, 0.1667, 0.4887], ["N", 0.1667, 0.6667, 0.475], ["N", 0.3333, 1.0, 0.475], ["N", 0.1667, 0.1667, 0.475], ["N", 0.3333, 0.5, 0.475], ["N", 0.5, 0.8333, 0.475], ["N", 0.5, 0.3333, 0.475], ["N", 0.6667, 0.6667, 0.475], ["N", 0.8333, 1.0, 0.475], ["N", 0.6667, 0.1667, 0.475], ["N", 0.8333, 0.5, 0.475], ["N", 0.0, 0.8333, 0.475], ["N", 1.0, 0.3333, 0.475], ["Ga", 0.1667, 0.6667, 0.4332], ["Ga", 0.3333, 1.0, 0.4332], ["Ga", 0.1667, 0.1667, 0.4332], ["Ga", 0.3333, 0.5, 0.4332], ["Ga", 0.5, 0.8333, 0.4332], ["Ga", 0.5, 0.3333, 0.4332], ["Ga", 0.6667, 0.6667, 0.4332], ["Ga", 0.8333, 1.0, 0.4332], ["Ga", 0.6667, 0.1667, 0.4332], ["Ga", 0.8333, 0.5, 0.4332], ["Ga", 0.0, 0.8333, 0.4332], ["Ga", 1.0, 0.3333, 0.4332], ["N", 0.0, 0.5, 0.4195], ["N", 0.1667, 0.8333, 0.4195], ["N", 0.0, 0.0, 0.4195], ["N", 0.1667, 0.3333, 0.4195], ["N", 0.3333, 0.6667, 0.4195], ["N", 0.3333, 0.1667, 0.4195], ["N", 0.5, 0.5, 0.4195], ["N", 0.6667, 0.8333, 0.4195], ["N", 0.5, 0.0, 0.4195], ["N", 0.6667, 0.3333, 0.4195], ["N", 0.8333, 0.6667, 0.4195], ["N", 0.8333, 0.1667, 0.4195], ["Ga", 0.0, 0.5, 0.3777], ["Ga", 0.1667, 0.8333, 0.3777], ["Ga", 0.0, 0.0, 0.3777], ["Ga", 0.1667, 0.3333, 0.3777], ["Ga", 0.3333, 0.6667, 0.3777], ["Ga", 0.3333, 0.1667, 0.3777], ["Ga", 0.5, 0.5, 0.3777], ["Ga", 0.6667, 0.8333, 0.3777], ["Ga", 0.5, 0.0, 0.3777], ["Ga", 0.6667, 0.3333, 0.3777], ["Ga", 0.8333, 0.6667, 0.3777], ["Ga", 0.8333, 0.1667, 0.3777], ["N", 0.1667, 0.6667, 0.364], ["N", 0.3333, 1.0, 0.364], ["N", 0.1667, 0.1667, 0.364], ["N", 0.3333, 0.5, 0.364], ["N", 0.5, 0.8333, 0.364], ["N", 0.5, 0.3333, 0.364], ["N", 0.6667, 0.6667, 0.364], ["N", 0.8333, 1.0, 0.364], ["N", 0.6667, 0.1667, 0.364], ["N", 0.8333, 0.5, 0.364], ["N", 0.0, 0.8333, 0.364], ["N", 1.0, 0.3333, 0.364], ["H", 0.3333, 1.0, 0.3422], ["H", 0.1667, 0.1667, 0.3422], ["H", 0.3333, 0.5, 0.3422], ["H", 0.5, 0.8333, 0.3422], ["H", 0.6667, 0.6667, 0.3422], ["H", 0.6667, 0.1667, 0.3422], ["H", 0.8333, 0.5, 0.3422], ["H", 0.0, 0.8333, 0.3422], ["H", 1.0, 0.3333, 0.3422], ["Ga", 0.003, 0.5012, 0.0074], ["Ga", 0.1645, 0.8358, 0.9982], ["Ga", 0.9966, 0.0079, 0.9973], ["Ga", 0.1736, 0.3368, 0.9957], ["Ga", 0.3363, 0.6671, 0.9982], ["Ga", 0.3284, 0.1628, 0.9986], ["Ga", 0.5012, 0.5034, 0.0003], ["Ga", 0.6675, 0.8348, 0.9992], ["Ga", 0.4964, 0.9973, 0.9999], ["Ga", 0.6602, 0.3275, 0.001], ["Ga", 0.8352, 0.6584, 0.9973], ["Ga", 0.8341, 0.1745, 0.9977], ["N", 0.169, 0.6704, 0.0132], ["N", 0.331, 0.9996, 0.0135], ["N", 0.1659, 0.1693, 0.0126], ["N", 0.3336, 0.501, 0.0132], ["N", 0.5003, 0.8315, 0.0137], ["N", 0.4959, 0.3325, 0.0136], ["N", 0.6719, 0.6682, 0.0126], ["N", 0.8314, 0.0063, 0.0126], ["N", 0.6658, 0.1646, 0.0137], ["N", 0.8317, 0.4945, 0.0143], ["N", 0.9956, 0.8346, 0.0115], ["N", 0.0046, 0.3337, 0.0125], ["Ga", 0.1697, 0.6699, 0.0557], ["Ga", 0.3332, 0.0006, 0.055], ["Ga", 0.1667, 0.1672, 0.0543], ["Ga", 0.3328, 0.4997, 0.0547], ["Ga", 0.5004, 0.8331, 0.055], ["Ga", 0.4983, 0.3327, 0.0552], ["Ga", 0.6677, 0.6673, 0.0547], ["Ga", 0.8332, 0.0008, 0.0545], ["Ga", 0.6666, 0.1657, 0.0552], ["Ga", 0.8314, 0.4998, 0.0563], ["Ga", 0.9991, 0.8341, 0.0539], ["Ga", 0.0009, 0.3307, 0.0554], ["N", 0.0, 0.5, 0.0692], ["N", 0.1667, 0.8333, 0.0692], ["N", 0.0, 0.0, 0.0692], ["N", 0.1667, 0.3333, 0.0692], ["N", 0.3333, 0.6667, 0.0692], ["N", 0.3333, 0.1667, 0.0692], ["N", 0.5, 0.5, 0.0692], ["N", 0.6667, 0.8333, 0.0692], ["N", 0.5, 0.0, 0.0692], ["N", 0.6667, 0.3333, 0.0692], ["N", 0.8333, 0.6667, 0.0692], ["N", 0.8333, 0.1667, 0.0692], ["Ga", 0.0, 0.5, 0.111], ["Ga", 0.1667, 0.8333, 0.111], ["Ga", 0.0, 0.0, 0.111], ["Ga", 0.1667, 0.3333, 0.111], ["Ga", 0.3333, 0.6667, 0.111], ["Ga", 0.3333, 0.1667, 0.111], ["Ga", 0.5, 0.5, 0.111], ["Ga", 0.6667, 0.8333, 0.111], ["Ga", 0.5, 0.0, 0.111], ["Ga", 0.6667, 0.3333, 0.111], ["Ga", 0.8333, 0.6667, 0.111], ["Ga", 0.8333, 0.1667, 0.111], ["N", 0.1667, 0.6667, 0.1247], ["N", 0.3333, 1.0, 0.1247], ["N", 0.1667, 0.1667, 0.1247], ["N", 0.3333, 0.5, 0.1247], ["N", 0.5, 0.8333, 0.1247], ["N", 0.5, 0.3333, 0.1247], ["N", 0.6667, 0.6667, 0.1247], ["N", 0.8333, 1.0, 0.1247], ["N", 0.6667, 0.1667, 0.1247], ["N", 0.8333, 0.5, 0.1247], ["N", 0.0, 0.8333, 0.1247], ["N", 1.0, 0.3333, 0.1247], ["Ga", 0.1667, 0.6667, 0.1665], ["Ga", 0.3333, 1.0, 0.1665], ["Ga", 0.1667, 0.1667, 0.1665], ["Ga", 0.3333, 0.5, 0.1665], ["Ga", 0.5, 0.8333, 0.1665], ["Ga", 0.5, 0.3333, 0.1665], ["Ga", 0.6667, 0.6667, 0.1665], ["Ga", 0.8333, 1.0, 0.1665], ["Ga", 0.6667, 0.1667, 0.1665], ["Ga", 0.8333, 0.5, 0.1665], ["Ga", 0.0, 0.8333, 0.1665], ["Ga", 1.0, 0.3333, 0.1665], ["N", 0.0, 0.5, 0.1802], ["N", 0.1667, 0.8333, 0.1802], ["N", 0.0, 0.0, 0.1802], ["N", 0.1667, 0.3333, 0.1802], ["N", 0.3333, 0.6667, 0.1802], ["N", 0.3333, 0.1667, 0.1802], ["N", 0.5, 0.5, 0.1802], ["N", 0.6667, 0.8333, 0.1802], ["N", 0.5, 0.0, 0.1802], ["N", 0.6667, 0.3333, 0.1802], ["N", 0.8333, 0.6667, 0.1802], ["N", 0.8333, 0.1667, 0.1802], ["Ga", 0.0, 0.5, 0.2221], ["Ga", 0.1667, 0.8333, 0.2221], ["Ga", 0.0, 0.0, 0.2221], ["Ga", 0.1667, 0.3333, 0.2221], ["Ga", 0.3333, 0.6667, 0.2221], ["Ga", 0.3333, 0.1667, 0.2221], ["Ga", 0.5, 0.5, 0.2221], ["Ga", 0.6667, 0.8333, 0.2221], ["Ga", 0.5, 0.0, 0.2221], ["Ga", 0.6667, 0.3333, 0.2221], ["Ga", 0.8333, 0.6667, 0.2221], ["Ga", 0.8333, 0.1667, 0.2221], ["N", 0.1667, 0.6667, 0.2357], ["N", 0.3333, 1.0, 0.2357], ["N", 0.1667, 0.1667, 0.2357], ["N", 0.3333, 0.5, 0.2357], ["N", 0.5, 0.8333, 0.2357], ["N", 0.5, 0.3333, 0.2357], ["N", 0.6667, 0.6667, 0.2357], ["N", 0.8333, 1.0, 0.2357], ["N", 0.6667, 0.1667, 0.2357], ["N", 0.8333, 0.5, 0.2357], ["N", 0.0, 0.8333, 0.2357], ["N", 1.0, 0.3333, 0.2357], ["H", 0.3333, 1.0, 0.2575], ["H", 0.1667, 0.1667, 0.2575], ["H", 0.3333, 0.5, 0.2575], ["H", 0.5, 0.8333, 0.2575], ["H", 0.6667, 0.6667, 0.2575], ["H", 0.6667, 0.1667, 0.2575], ["H", 0.8333, 0.5, 0.2575], ["H", 0.0, 0.8333, 0.2575], ["H", 1.0, 0.3333, 0.2575], ["O", 0.8606, 0.1889, 0.6425], ["O", 0.7391, 0.1763, 0.8167], ["O", 0.6826, 0.8186, 0.6414], ["O", 0.4631, 0.3346, 0.7484], ["O", 0.9847, 0.0941, 0.7717], ["Ho", 0.5255, 0.65, 0.6661], ["O", 0.6357, 0.3813, 0.819], ["Ho", 0.4193, 0.1411, 0.7263], ["O", 0.5134, 0.9637, 0.9047], ["O", 0.1824, 0.7144, 0.8563], ["O", 0.4542, 0.9753, 0.7427], ["O", 0.4685, 0.4828, 0.6368], ["O", 0.942, 0.1272, 0.8472], ["Ho", 0.5805, 0.5026, 0.8718], ["O", 0.3199, 0.1603, 0.6378], ["O", 0.4019, 0.1235, 0.7992], ["Ho", 0.456, 0.9621, 0.7881], ["Ho", 0.82, 0.8478, 0.7567], ["Ho", 0.6736, 0.0116, 0.9373], ["O", 0.8845, 0.5951, 0.7148], ["O", 0.9864, 0.9884, 0.6411], ["O", 0.1397, 0.45, 0.8298], ["O", 0.9971, 0.0425, 0.9588], ["Ho", 0.7388, 0.1329, 0.8663], ["O", 0.4035, 0.7848, 0.8175], ["Ho", 0.6648, 0.5002, 0.7337], ["O", 0.3187, 0.6704, 0.8998], ["Ho", 0.7359, 0.7075, 0.9353], ["Ho", 0.4548, 0.1375, 0.8947], ["O", 0.6655, 0.6207, 0.771], ["Ho", 0.4331, 0.8356, 0.8651], ["O", 0.0097, 0.0192, 0.7007], ["O", 0.4046, 0.6776, 0.7007], ["O", 0.0289, 0.4745, 0.7773], ["O", 0.9262, 0.82, 0.9093], ["O", 0.6348, 0.3105, 0.9622], ["Ho", 0.0558, 0.8011, 0.8704], ["Ho", 0.1643, 0.0189, 0.6684], ["O", 0.9816, 0.5032, 0.6402], ["O", 0.7186, 0.8095, 0.7133], ["O", 0.2149, 0.0501, 0.7483], ["Ho", 0.2976, 0.7996, 0.6681], ["O", 0.1466, 0.6352, 0.7119], ["Ga", 0.2256, 0.5215, 0.7069], ["Ho", 0.1425, 0.5064, 0.8751], ["O", 0.8034, 0.68, 0.862], ["O", 0.5689, 0.6308, 0.9044], ["O", 0.3276, 0.1678, 0.9585], ["O", 0.7576, 0.3872, 0.7557], ["Ho", 0.9518, 0.4515, 0.7323], ["O", 0.0888, 0.0952, 0.8969], ["O", 0.6631, 0.3446, 0.6402], ["Ho", 0.8259, 0.9601, 0.676], ["Ho", 0.1512, 0.3686, 0.7871], ["Ho", 0.155, 0.6493, 0.8106], ["O", 0.7868, 0.8392, 0.8076], ["O", 0.5474, 0.5597, 0.8295], ["Ho", 0.7814, 0.6457, 0.8159], ["O", 0.0787, 0.9608, 0.8419], ["O", 0.9862, 0.8182, 0.768], ["O", 0.4841, 0.9897, 0.643], ["Ga", 0.4886, 0.3313, 0.9486], ["O", 0.3347, 0.665, 0.9594], ["O", 0.1403, 0.3822, 0.7348], ["O", 0.1596, 0.8337, 0.6413], ["O", 0.6795, 0.8396, 0.9595], ["O", 0.6888, 0.2544, 0.8984], ["O", 0.4071, 0.2532, 0.8589], ["O", 0.1615, 0.4055, 0.6746], ["O", 0.8218, 0.0604, 0.9028], ["Ho", 0.4689, 0.3261, 0.6656], ["O", 0.631, 0.5331, 0.6846], ["Ho", 0.8595, 0.9266, 0.8725], ["Ho", 0.8202, 0.3831, 0.7988], ["O", 0.6322, 0.898, 0.7713], ["Ho", 0.8118, 0.3799, 0.9323], ["Ho", 0.3592, 0.5282, 0.9281], ["O", 0.5087, 0.3505, 0.9104], ["Ho", 0.5352, 0.7064, 0.801], ["O", 0.262, 0.9332, 0.6977], ["Ga", 0.499, 0.2032, 0.8321], ["Ho", 0.1758, 0.2074, 0.8569], ["Ho", 0.6614, 0.1613, 0.6671], ["Ho", 0.5583, 0.8669, 0.7259], ["O", 0.1853, 0.3583, 0.9567], ["O", 0.6735, 0.0127, 0.6932], ["O", 0.9393, 0.5885, 0.8199], ["Ho", 0.1159, 0.9768, 0.9327], ["O", 0.3636, 0.518, 0.7824], ["O", 0.5849, 0.2632, 0.6949], ["O", 0.2986, 0.2086, 0.6957], ["O", 0.2312, 0.831, 0.7811], ["O", 0.3594, 0.6782, 0.6403], ["Ho", 0.8312, 0.048, 0.8068], ["Ga", 0.9934, 0.3634, 0.6609], ["Ho", 0.1434, 0.82, 0.7385], ["O", 0.2438, 0.933, 0.9009], ["O", 0.8363, 0.2133, 0.9576], ["Ho", 0.1511, 0.0106, 0.7936], ["O", 0.2299, 0.2379, 0.8074], ["O", 0.4906, 0.9804, 0.9613], ["Ho", 0.1428, 0.1801, 0.7281], ["O", 0.6607, 0.9138, 0.8548], ["O", 0.2239, 0.3776, 0.8917], ["O", 0.8274, 0.6072, 0.9592], ["O", 0.867, 0.3506, 0.6887], ["O", 0.9856, 0.3978, 0.9076], ["Ho", 0.4512, 0.3797, 0.7927], ["Ho", 0.3247, 0.8256, 0.9335], ["Ho", 0.0311, 0.226, 0.9241], ["O", 0.5079, 0.0682, 0.8536], ["O", 0.1649, 0.8383, 0.9594], ["O", 0.5082, 0.502, 0.9604], ["Ho", 0.8176, 0.5104, 0.6729]]}, "definitions": "The barrier for holes is the channel's valence edge less the insulator's, and that for electrons is the insulator's conduction edge less the channel's. By our own rule, the glass's valence edge passes over one filled level for every 20 anions, which in oxides usually puts it 0.2 to 0.7 eV under the highest, and with nitrogen can put it further. Its conduction edge passes over up to as many empty levels that are spread over fewer than ten atoms.", "run_times": ["r²SCAN and HSE06 on the channel's crystal in our DFT code (4 atoms): 11 s on 16 vCPUs (Intel Xeon).", "melt, quench and vibrations of the glass with PET-MAD, 6 runs (100 atoms): 1,534 to 1,810 s each on 4 vCPUs (AMD EPYC).", "r²SCAN relaxation of the glass in our DFT code, 6 runs (100 atoms): 187 to 495 s each on 16 vCPUs (AMD EPYC, Intel Xeon).", "levels of the glass in our DFT code, once with HSE06 and twice with dielectric-dependent PBE0, 6 runs (100 atoms): 275 to 605 s each on 16 vCPUs (AMD EPYC, Intel Xeon).", "melt and quench of the insulator on the channel with PET-MAD, 10 runs (282 atoms): 1,036 to 2,032 s each on 16 vCPUs (AMD EPYC, Intel Xeon).", "r²SCAN relaxation of the stack in our DFT code, 10 runs (372 atoms): 515 to 974 s each on 16 vCPUs (Intel Xeon)."]}